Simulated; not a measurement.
{"formula": "Tb2S3", "space_group": "Pnma", "property": "point defect", "of": {"defect": "Zr on Tb's site", "site": ["Tb", "4c", 0.01, 0.25, 0.1866]}, "method": {"name": "r²SCAN supercell at one k-point, searched from several starting structures in PBEsol, corrected for its size, and set against HSE06's band edges", "program": "VASP 6.6.1, with our DFT code for the band edges and the permittivity, and pydefect 0.10.1 for the correction"}, "notes": ["Charges from +1 to −1 were calculated, in a supercell of 60 atoms whose images lie 10.5 Å apart. There, at one mean-value k-point, away from Γ, VASP relaxed eleven defect structures with PBEsol, and then, with r²SCAN, the best at each charge that the defect held. A relaxation stops, often at its first step in the second functional, once it is predicted to gain under 4 meV more in the first or 8 meV in the second, and that gain is counted. One that runs out of steps may have up to 50 meV left. The size correction (after Kumagai and Oba) uses a static permittivity of 16.9 to 18.4 by axis. Of two sites it is on the one that is lowest at a charge of +1, by 0.25 eV in PBEsol. Its other charges were started only there, and on another site its levels may differ.", "Aligned by the mean electrostatic potential, HSE06's valence-band top lies 0.35 eV below r²SCAN's, and its conduction-band bottom 0.08 eV above r²SCAN's, whose gap is 0.90 eV with the supercell's settings. The 4f electrons of Tb are held in the core, so any band edge, level or trapping that they would bring is left out. Unless it is said below, a deep level stays put while those edges move, so its depth changes by that edge's shift.", "Only the nearest neighbours are listed, so longer bonds may be left out.", "The remaining notes are on the crystal's structure and ground state.", "Tb is calculated as trivalent, with its 4f electrons held in the core, so their moment and levels are left out. Its PAW file is pslibrary's, regenerated with an added f projector that was set by agreement with VASP."], "caution": "Some of these results are doubtful; see the notes after them.", "values": {"host_band_gap_eV": 1.32, "stable_charges": [1, 0], "transition_levels": [{"charges": "+1/0", "above_valence_band_eV": 1.3, "below_conduction_band_eV": 0.02, "kind": "shallow donor"}], "formation_energy_with_fermi_level_at_valence_band_top_eV": {"+1": -1.27, "0": 0.04}, "formation_energy_with_fermi_level_in_mid_gap_eV": -0.6, "growth_for_these_energies": {"favours_the_defect": "most", "chemical_potentials_from_elements_at_0_K_eV": {"Zr": -2.04, "Tb": -3.4}, "in_equilibrium_with": ["solid Zr₂S₃ (structure by analogy)"]}}, "structure": {"cell": {"a": 10.676, "b": 3.886, "c": 10.503}, "sites": [["Tb", "4c", 0.01, 0.25, 0.1866], ["Tb", "4c", 0.1919, 0.25, 0.504], ["S", "4c", 0.1193, 0.25, 0.9444], ["S", "4c", 0.2724, 0.25, 0.1961], ["S", "4c", 0.454, 0.25, 0.8731]], "relaxed_in": "r²SCAN", "starting_structure": "a calculated one from the Materials Project"}, "ground_state": {"method": "r²SCAN", "program": "our DFT code", "energy_above_hull_meV_per_atom": 0, "magnetic_order_without_4f_moments": "none"}, "notes_on_the_results": {"notes": ["The level (+1/0) is shallow: no deeper state of its electron was found by a search that began in PBEsol, and a hydrogen-like model with a calculated band mass of 0.45 free-electron masses binds it by roughly 0.02 eV.", "At a charge of +1, it has 7 S at 2.62 to 2.75 Å, where Tb had 7 S at 2.75 to 2.82 Å.", "Where Zr has a partly filled d or f shell, its levels are less sure, since r²SCAN misplaces such a shell. At a charge of −1 the extra electrons spread widely from each of the search's usual starting structures that settled in PBEsol, whose conduction band lies too low. So four distorted starting structures were relaxed again at a k-point where that band lies 0.85 eV higher. None gave a settled structure with those electrons localised in the gap. A DX centre isn't ruled out.", "With the Fermi level less than 1.27 eV above the valence-band top its energy is below zero, so it would form until it had pushed the Fermi level back.", "The remaining notes are on the crystal's structure and ground state.", "At its size, the gap in r²SCAN is typically 20 to 40% too narrow, by our tests, and can be under half the real one."], "on_the_method": {"known_error": "Twenty donors' levels were 0.15 eV from measured ones on average, but the seven deeper than 0.1 eV were 0.4 off and the worst 1.4; formation energies were 0.5 eV off for Schottky and Frenkel pairs, nearly all in halides, and a like calculation of neutral oxygen vacancies was 0.8 eV off."}}, "run_times": {"this_property": ["Our DFT code, r²SCAN single point (20 atoms, 24 k-points): 10 s on 4 vCPUs (AMD EPYC).", "Our DFT code, HSE06 single point (20 atoms, 32 k-points): 84 s on 32 vCPUs (AMD EPYC).", "Our DFT code, r²SCAN single point with band energies (20 atoms, 48 k-points, bands at 4 k-points): 20 s on 4 vCPUs (AMD EPYC).", "Our DFT code, r²SCAN DFPT Γ-point phonons, permittivity and Born charges with their ground state (20 atoms, 72 k-points, 432-point k-mesh for the field's response in a reduced basis): 13 min on 16 vCPUs (AMD EPYC).", "pydefect, finite-size charge corrections, 10 runs: 2 to 3 s each on 4 vCPUs (AMD EPYC), summing to 27 s.", "Its runs, timed or not, include those on the perfect crystal, and any on an element, but not those behind its hull of competing phases."]}}